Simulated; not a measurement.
{"formula": "BaAgAuTe2", "space_group": "Cmme", "property": "spin–orbit splittings at the band edges", "method": {"name": "r²SCAN with spin–orbit coupling", "program": "dft", "known_error": "In our tests on 11 semiconductors with no atom heavier than tellurium, r²SCAN's split-off energies were typically 5% under the measured ones (in Carrier and Wei, arXiv:cond-mat/0403409), while its gaps are usually too narrow, and its spin splittings have had only one test against measurement (Sakano et al., arXiv:1205.3005)."}, "notes": ["The bands, and so the gap, were made self-consistent with spin–orbit coupling, with no atom moved.", "The crystal has an inversion, which with time reversal keeps every level twofold, so no band's spins are split.", "Coordinates of k are in the reciprocal axes of the conventional cell.", "The remaining notes are on the crystal's structure and ground state.", "r²SCAN+rVV10 puts Cu's and Ag's filled d levels too high, so such a compound's gap is typically 0.6 to 1.1 eV too narrow, and can close."], "values": {"r²SCAN_gap_without_the_coupling_eV": 0.8, "r²SCAN_gap_with_the_coupling_eV": 0.74, "valence_top_at": "zone-boundary point k = (0, 0, 0.5)", "conduction_bottom_at": "near k = (0.4, 1, 0.41)", "valence_spin_splitting_meV": 0, "valence_spin_splitting_coefficient_α_eV_Å": 0, "conduction_spin_splitting_meV": 0, "conduction_spin_splitting_coefficient_α_eV_Å": 0}, "structure": {"cell": {"a": 6.243, "b": 15.348, "c": 6.204}, "sites": [["Ag", "4a", 0.25, 0, 0], ["Ba", "4g", 0, 0.25, 0.2598], ["Au", "4d", 0, 0, 0.5], ["Te", "8m", 0, 0.1314, 0.7621]], "relaxed_in": "r²SCAN+rVV10", "starting_structure": "a calculated one from the Alexandria database"}, "ground_state": {"method": "r²SCAN+rVV10", "program": "dft", "energy_above_hull_meV_per_atom": 93, "magnetic_order": "none"}, "notes_on_the_results": {"notes": ["Without the coupling, neither edge is a threefold level that lies clear of the other bands, so no split-off energy is given."]}, "run_times": {"this_property": ["r²SCAN single point, 2 runs (10 atoms): 9 s (36 k-points) and 15 s (144 k-points) on 4 vCPUs (AMD EPYC).", "r²SCAN single point with band energies (10 atoms, 72 k-points, bands at 98 k-points): 16 s on 16 vCPUs (AMD EPYC).", "r²SCAN single point with band energies (10 atoms, 72 k-points, bands at 31 k-points): 22 s on 4 vCPUs (AMD EPYC).", "r²SCAN+SOC single point with band energies (10 atoms, 75 k-points, with a search for the band edges over many further k-points): 18 s on 16 vCPUs (AMD EPYC).", "Together these used 12 vCPU-minutes."]}}